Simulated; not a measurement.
{"formula": "Dy3CuSiS7", "space_group": "P6_3", "property": "refractive index and optical absorption", "method": {"name": "r²SCAN by independent particles, moved to HSE06's gap, without excitons, local fields, phonons or spin–orbit coupling", "program": "our DFT code"}, "notes": ["The 4f electrons of Dy are held in the core, so every transition from or to them is missing, and the real crystal can absorb light below these onsets.", "The onsets share the error of HSE06's gap. In our tests on 80 compounds of Cu or Ag, HSE06 missed the measured gap by 0.35 eV on average, and was usually too narrow.", "Coordinates of k are in the reciprocal axes of the conventional cell.", "The remaining notes are on the crystal's structure and ground state.", "Dy is calculated as trivalent, with its 4f electrons held in the core, so their moment and levels are left out. Its PAW file is pslibrary's, regenerated with an added f projector that was set by agreement with VASP.", "r²SCAN puts Cu's and Ag's filled d levels too high, so such a compound's gap is typically 0.6 to 1.1 eV too narrow, and can close."], "values": {"refractive_index_at_long_wavelengths": 2.57, "electronic_permittivity": 6.6, "refractive_index_at_589_nm": 2.71, "refractive_index_at_589_nm_by_polarisation": {"across c": 2.75, "along c": 2.65}, "birefringence_at_long_wavelengths": 0.071, "birefringence_at_589_nm": 0.094, "abbe_number": 14, "onset_of_direct_absorption_at_1_per_μm_eV": 3.19, "onset_above_band_gap_eV": 0.47, "onset_of_direct_absorption_at_10_per_μm_eV": 3.76, "direct_absorption_at_589_nm_per_μm": 0, "efficiency_of_an_ideal_solar_cell_0.5_μm_thick_by_direct_absorption_percent": 2.8}, "structure": {"cell": {"a": 9.862, "c": 5.689}, "sites": [["Dy", "6c", 0.1291, 0.3574, 0], ["Cu", "2a", 0, 0, 0.4563], ["Si", "2b", "1/3", "2/3", 0.5892], ["S", "2b", "1/3", "2/3", 0.2201], ["S", "6c", 0.0943, 0.257, 0.4721], ["S", "6c", 0.1067, 0.5833, 0.7378]], "relaxed_in": "r²SCAN", "starting_structure": "a calculated one from the Materials Project"}, "ground_state": {"method": "r²SCAN", "program": "our DFT code", "energy_above_hull_meV_per_atom": 0, "magnetic_order_without_4f_moments": "none"}, "notes_on_the_results": {"notes": ["Every transition is moved up by 0.68 eV, which makes the least direct gap 2.95 eV, as in HSE06. The band gap in HSE06 is 2.72 eV, and without phonons nothing is absorbed between the two.", "The transition across r²SCAN's least direct gap, at a point near k = (0.32, 0.24, 0), is weak: its Kane energy 2|p|²/m is 0.01 eV, as a mean over polarisations (0.02 across c and 0.01 along c). The first transition at that point whose mean Kane energy is 1 eV or more lies 1.34 eV higher.", "Some polarisation reaches 1 per μm at 3.18 eV, and at 3.48 eV all of them do, a spread of 0.30 eV. By axis, it is first reached at 3.18 eV across c and 3.48 eV along c.", "Up to 10 eV, the mean ε₂, smoothed, has a peak of 10 at 6.7 eV.", "Sunlight (AM1.5G) offers 3.8 mA/cm² above the band gap of 2.72 eV, of which a film 500 nm thick on a mirror, with no reflection at its front, absorbs 1.3 by direct transitions. With only the radiative loss of a perfect absorber with that gap, a film's efficiency would be 2.8%."], "on_the_method": {"known_error": "We have no test with 4f electrons held in the core, and in our tests on 54 other crystals with direct gaps over 1.2 eV, it missed the refractive index measured below the gap by 3% on average."}}, "run_times": {"this_property": ["Our DFT code, HSE06 single point with band energies (24 atoms, 36 k-points, bands at 4 k-points): 7.3 min on 16 vCPUs (AMD EPYC).", "Our DFT code, r²SCAN single point with independent-particle optics, 2 runs (24 atoms, 45 k-points): 63 s (1 k-point for the optics, 69 empty bands) and 17 min (122 empty bands) on 4 vCPUs (AMD EPYC).", "Together these used 3.2 vCPU-hours."]}}